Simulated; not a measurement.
{"step": "H2* → 2 H*", "covered_by": "acac*, 4 in the cell, or 2.2 a nm²", "abbreviations": {"acac": "acetylacetonate, C5H7O2"}, "face": "Rh(211)", "about": "Part of a network of reactions for the thermal atomic layer deposition of Rh on itself. The slab was cut from the crystal at rev-vdW-DF2's lattice (a = 3.811 Å), and is 8.4 Å thick, with its lowest 50% of atoms held. It has (111) terraces three atoms wide, between (100) steps. In rev-vdW-DF2's tests of this slab with Cl, CO and an adatom, a finer k-mesh than the energies' moved an energy of adsorption by up to 0.02 eV (1.3%), a wider cell (where the site was the same) by 0.006 eV (0.4%), and more held layers by 0.03 eV (1.7%), where the percentages are of those energies' mean size. The clean slab has no moment in rev-vdW-DF2, but r²SCAN+rVV10 has a magnetic state that is 2 meV an atom lower, which isn't used.", "method": "Plane-wave PAW DFT in our DFT code. rev-vdW-DF2 made the structures and vibrations, from starts that learned potentials proposed, and r²SCAN+rVV10, optB88-vdW and RPBE are single points on those structures. optB88-vdW is close kin to rev-vdW-DF2, so their agreement shows little. RPBE has no dispersion, so it binds large fragments too weakly, to the slab and to each other. A star marks what is adsorbed. Energies are electronic, with no zero-point energy unless they say so. PET-MAD ran with D3 dispersion. The slab is Rh120, with its lowest 60 atoms held, in a cell of 1.78 nm² by 25 Å, with a dipole correction. Its k-mesh is 2×2 shifted for structures and 2×2 shifted for energies, which are extrapolated from a Gaussian smearing of 0.2 eV. Each energy had a search for lower electronic states. rev-vdW-DF2's also tested for a magnet, and the other methods have spin only where it found one. In a bond or a structure the slab's atoms are marked (s) and the layer's (l), and z is from the slab's highest atom under the layer alone. Atoms count as bonded within 1.22 times the sum of their covalent radii plus 0.1 Å, and hollows of different stacking aren't told apart. Wavenumbers are with the slab held still, so by the reduced mass the stretch of a bond to one of its atoms is too low, by up to about half where that atom is much the lighter. The layer is held still too, so the stretch of a heavy atom's bond to one of its light atoms can be several times too low. The layer's copies are spectators, and whatever the equation names is added to them. Every structure has that same count, which stay whole on the slab but are arranged anew, and its energy is taken against the layer alone, as its own search arranged it, which needn't be the lowest way. What is added can squeeze the spectators into the rest of a small cell, which can cost more than on a wide face at this coverage. Only a metal atom that is added, bare or in a complex, may bond to spectators, and not if one of its ligands is their like. Any other bond to one counts as another species, and so as another step. Whether such a layer would form, or last at a process's temperature, isn't tested here. Each reactant and product is at its lowest found, in a cell of its own with the whole layer. But H2* was sought by landing the free molecule, so a lower form may lie behind a barrier. A path may pass through such a form, and the values still count from the given one.", "the_layer_alone_in_rev-vdW-DF2": {"copies_by_their_bonds": {"C to 1 Rh (×2); O to 1 Rh (×2)": 4}}, "search": "The learned potential PET-MAD began 18 scans and 40 guesses with the bonds half made, tried tops in 80 further arrangements of the spectators, and refined the lowest. DFT tried 2 of its lowest paths, and a lower one may exist. Moves between sites, of the spectators too, are taken to be faster than the step.", "known_errors": ["Against 15 barriers of small molecules on Ru, Rh, Ir and NiAl, derived from measurements (three are those of functionals that match molecular beams, one of them RPBE), the mean absolute error was 0.41 eV (46% of the mean size) in rev-vdW-DF2, 0.50 (55%) in r²SCAN+rVV10, 0.35 (39%) in optB88-vdW and 0.16 (18%) in RPBE. On average rev-vdW-DF2 put the 7 from the gas 0.56 eV (77%) too low, the 5 splittings on the surface 0.29 eV (31%) too low and the 3 recombinations 0.28 eV (22%) too high. In rev-vdW-DF2, 29 differences between them of over 0.2 eV (0.87 on average) were 58% off, and 86% had the right sign. So rev-vdW-DF2 missed our pass mark (0.2 eV and 25%, with differences under 50% off and 85% right in sign). RPBE met it. Trends between faces are barely tested. No measured case had a halogen, a precursor or a large ligand, or was on Mo or a silicide.", "That check is of clean faces. Among spectators only two values were checked, water's binding among O on Ru and CO's barrier to burning among O on Rh (with 0.44 of a layer, against the measured 0.5), and the mean absolute error was 0.18 eV (20% of the mean size) in rev-vdW-DF2, 0.33 (37%) in r²SCAN+rVV10, 0.18 (21%) in optB88-vdW and 0.27 (30%) in RPBE. These are too few for a pass.", "A lower arrangement may exist. A fragment that is no step's reactant has seldom had such a start.", "Of 161 random states and tops on covered faces, a search twice as long from another seed found one lower by over 0.1 eV for 29 (18%), by 1.12 eV at most, and only a higher one for 25. It found one for 1 of the 2 that had none.", "In 14 random cases with no spin in the narrower cells, VASP's r²SCAN+rVV10 gave the saddles' heights over their two ends within 0.008 eV of this program's on average (1.0% of their mean size), and 0.04 eV at worst."], "outcome": "The top is a saddle that was converged on DFT's forces, with a negative curvature along its mode. DFT relaxations from its two sides gave the structures before and after it. Those could stop at 0.05 eV/Å, so either may be a shelf and no true minimum.", "top_above_the_reactants_eV": {"covered": {"rev-vdW-DF2": 0.02, "r²SCAN+rVV10": 0.01, "optB88-vdW": 0.04, "RPBE": 0.03, "range": "0.03 eV, of values near zero (0.03 eV without RPBE)"}, "clean": {"rev-vdW-DF2": 0.01, "r²SCAN+rVV10": 0.0, "optB88-vdW": 0.03, "RPBE": 0.02}}, "top_above_the_free_molecule_eV": {"covered": {"rev-vdW-DF2": -0.19, "r²SCAN+rVV10": -0.3, "optB88-vdW": -0.1, "RPBE": -0.03, "range": "0.27 eV, 174% of their mean size (0.20 eV without RPBE)", "signs": "too near zero to tell"}, "clean": {"rev-vdW-DF2": -0.58, "r²SCAN+rVV10": -0.76, "optB88-vdW": -0.5, "RPBE": -0.36}}, "top_above_the_products_eV": {"covered": {"rev-vdW-DF2": 0.66, "r²SCAN+rVV10": 0.75, "optB88-vdW": 0.62, "RPBE": 0.47, "range": "0.28 eV, 45% of their mean size (0.13 eV without RPBE)"}, "clean": {"rev-vdW-DF2": 0.55, "r²SCAN+rVV10": 0.6, "optB88-vdW": 0.55, "RPBE": 0.5}}, "reaction_energy_eV": {"covered": {"rev-vdW-DF2": -0.64, "r²SCAN+rVV10": -0.73, "optB88-vdW": -0.58, "RPBE": -0.44, "range": "0.29 eV, 49% of their mean size (0.15 eV without RPBE)", "signs": "agree"}, "clean": {"rev-vdW-DF2": -0.54, "r²SCAN+rVV10": -0.6, "optB88-vdW": -0.52, "RPBE": -0.48}}, "rise_of_the_top_from_the_clean_face_eV": {"rev-vdW-DF2": 0.39, "r²SCAN+rVV10": 0.46, "optB88-vdW": 0.4, "RPBE": 0.32, "range": "0.14 eV, 36% of their mean size (0.07 eV without RPBE)", "signs": "agree"}, "entrance": {"about": "A rough estimate of what it costs to get through the layer. PET-MAD pressed the molecule through the layer onto the slab and lifted it off in several ways, and DFT relaxed only the highest point of the lowest one or two, with the height of its centre held and springs that keep its bonds from stretching far, which can raise it. A point whose layer then moved by over 0.8 Å is passed over, so the easiest way in may be lower. It lay 2.5 Å from the slab. That is no saddle, it includes any rearranging of the layer, and the factor has no entropy. The layer moved by up to 0.7 Å in that relaxation, so a point further in may lie higher.", "above_the_free_molecule_eV": {"r²SCAN+rVV10": 0.1, "RPBE": 0.48, "signs": "agree"}, "°C": [200, 300, 400], "log10_Boltzmann_factor": {"rev-vdW-DF2": [-2.0, -1.6, -1.4], "r²SCAN+rVV10": [-1.0, -0.9, -0.7], "optB88-vdW": [-2.1, -1.7, -1.4], "RPBE": [-5.2, -4.3, -3.6], "range": [4.2, 3.4, 2.9], "range_without_RPBE": [1.1, 0.8, 0.7]}}, "rates": {"about": "By transition-state theory, at kT/h over the highest in free energy of the top and the two sides, with no tunnelling, diffusion or count of equivalent paths. Where two fragments meet, a constant is per site, and is to be multiplied by both coverages. The adsorbate's atoms vibrate harmonically on a rigid slab, with imaginary modes and those under 50 cm⁻¹ raised to that, which understates the entropy of what is loosely bound. They leave out the layer's own vibrations and the entropy of its arrangements.", "°C": [200, 300, 400], "forward": {"rev-vdW-DF2_zero_point_change_to_the_top_eV": -0.06, "rev-vdW-DF2_prefactor_over_the_top_at_300_°C_per_s": "6.0e+12", "log10_rate_constant_per_s": {"rev-vdW-DF2": [13.0, 13.1, 13.1], "r²SCAN+rVV10": [13.0, 13.1, 13.1], "optB88-vdW": [13.0, 13.0, 13.0], "RPBE": [13.0, 13.1, 13.0], "range": [0.0, 0.1, 0.1], "range_without_RPBE": [0.0, 0.1, 0.1]}}, "backward": {"rev-vdW-DF2_zero_point_change_to_the_top_eV": -0.02, "rev-vdW-DF2_prefactor_over_the_top_at_300_°C_per_s": "2.9e+13", "log10_rate_constant_per_s": {"rev-vdW-DF2": [6.3, 7.7, 8.7], "r²SCAN+rVV10": [5.3, 6.9, 8.0], "optB88-vdW": [6.9, 8.1, 9.0], "RPBE": [8.5, 9.5, 10.1], "range": [3.2, 2.6, 2.1], "range_without_RPBE": [1.6, 1.2, 1.0]}}, "from_the_gas": {"about": "Of an ideal gas that is trapped at every collision, and then either leaves or takes this step, on 15 sites a nm². It assumes a free way to where the path begins, which may be a ready hole in the layer, so the real chance may be orders of magnitude lower, as by the entrance's factor.", "collisions_per_site_and_s_at_10_Pa": [57000.0, 52000.0, 48000.0], "log10_chance_per_collision_if_the_way_in_is_free": {"rev-vdW-DF2": [-0.1, -0.2, -0.3], "r²SCAN+rVV10": [0.0, 0.0, -0.1], "optB88-vdW": [-0.5, -0.6, -0.7], "RPBE": [-1.2, -1.1, -1.1], "range": [1.2, 1.1, 1.0], "range_without_RPBE": [0.5, 0.6, 0.6]}}}, "in_rev-vdW-DF2": {"apart": {"H2*": "H to 1 Rh (×2)", "H*": "H to 3 Rh"}, "along_the_path": {"before": {"eV_against_the_top_on_the_structures_mesh": -0.02, "parting_H1–H2_Å": 0.91, "bonded": "H to 1 Rh (×2)"}, "top": {"eV_against_the_top_on_the_structures_mesh": 0.0, "parting_H1–H2_Å": 1.05, "bonded": "H to 1 Rh (×2)"}, "after": {"eV_against_the_top_on_the_structures_mesh": -0.27, "parting_H1–H2_Å": 2.19, "bonded": "H to 1 Rh; H to 3 Rh"}}, "at_the_top": {"bonds_to_the_slab_Å": {"H1–Rh(s)": [1.63], "H2–Rh(s)": [1.66]}, "bader_charge_e": 0.0, "bader_charges_e": {"H1": -0.01, "H2": 0.01}, "work_function_eV": {"the_layer_alone": 4.33, "with_it": 4.18}, "wavenumbers_cm-1": "483i 240 354 382 1810 1963", "to_the_nearest_spectators_Å": ["H1–H(l) 2.32", "H1–O(l) 2.86", "H1–O(l) 3.35"], "structure_Å": "H1 0.00 0.00 0.88; H2 -0.83 0.42 0.38; Rh(s) 0.38 0.11 -0.70; H(l) -0.69 -0.55 3.03; O(l) 0.45 -2.79 1.36; O(l) 2.06 2.42 1.94"}}, "notes": ["Some of the clean face's values are from a cell of another width."], "doubts": ["Some of these results are doubtful; see the notes after them."], "notes_on_the_results": {"doubts": ["On PET-MAD 13 of 56 starts of H2* broke up, so it may split where it reaches the slab, as most of those starts put it in a ready hole in the layer. Its state is only the lowest that stayed whole.", "On PET-MAD 13 of 40 starts of H2* on the clean face broke up, so it may split as it lands. Its state is only the lowest that stayed whole."]}, "run_times": ["a search for a fragment's layers with the learned potential PET-MAD (260 atoms): 11,988 s on 16 vCPUs (AMD EPYC).", "anneals by molecular dynamics, and relaxations with a learned potential, and not DFT (176 atoms): 127 s on one shared H100.", "relaxations with a learned potential, and not DFT (176 atoms): 3 s on one shared H100.", "rev-vdW-DF2 relaxation of a slab in our DFT code, 4 runs (176 atoms): 771 to 1,355 s each on 16 vCPUs (AMD EPYC, Intel Xeon).", "rev-vdW-DF2 single point on a slab in our DFT code, with a search for lower electronic states, 4 runs (176 to 178 atoms): 103 to 967 s each on 16 vCPUs (AMD EPYC, Intel Xeon).", "a search for a fragment's poses with the learned potential PET-MAD (122 atoms): 992 s on 16 vCPUs (Intel Xeon).", "a search for a step's saddles with the learned potential PET-MAD, 2 runs (122 to 178 atoms): 2,650 to 3,739 s each on 16 vCPUs (Intel Xeon).", "a search for a fragment's poses among spectators with the learned potential PET-MAD (178 atoms): 2,177 s on 16 vCPUs (AMD EPYC).", "rev-vdW-DF2 search for a saddle and its ends in our DFT code, with the learned potential PET-MAD choosing the steps (178 atoms): 2,606 s on 16 vCPUs (AMD EPYC).", "r²SCAN+rVV10 single point on a slab in our DFT code, with a search for lower electronic states, 2 runs (176 to 178 atoms): 744 to 1,009 s each on 16 vCPUs (Intel Xeon).", "optB88-vdW single point on a slab in our DFT code, with a search for lower electronic states, 2 runs (176 to 178 atoms): 104 to 169 s each on 16 vCPUs (AMD EPYC, Intel Xeon).", "RPBE single point on a slab in our DFT code, with a search for lower electronic states, 2 runs (176 to 178 atoms): 110 to 274 s each on 16 vCPUs (Intel Xeon).", "rev-vdW-DF2 force constants of an adsorbate by finite differences in our DFT code (178 atoms): 569 s on 16 vCPUs (AMD EPYC)."]}